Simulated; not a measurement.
{"formula": "LiGaSi2O6", "space_group": "C2/c", "property": "band gap", "method": {"name": "HSE06, without phonons or spin–orbit coupling, but for the values that name the coupling", "program": "dft"}, "notes": ["HSE06's band edges were sought on its k-mesh, at points where the ground state's bands lie at or near their edges, and where its own levels pointed to a narrower gap. So a place that symmetry doesn't fix is usually taken from those bands, and is only rough.", "Coordinates of k are in the reciprocal axes of the conventional cell."], "structure": {"cell": {"a": 9.563, "b": 8.594, "c": 5.274, "beta": 110.34}, "sites": [["Li", "4e", 0, 0.243, 0.25], ["Ga", "4e", 0, 0.5987, 0.25], ["Si", "8f", 0.2026, 0.0912, 0.7383], ["O", "8f", 0.114, 0.4159, 0.1444], ["O", "8f", 0.133, 0.2616, 0.6707], ["O", "8f", 0.1432, -0.0034, 0.4537]], "relaxed_in": "r²SCAN", "starting_structure": "a measured one from the Crystallography Open Database"}, "values": {"band_gap_eV": 6.52, "gap_type": "indirect", "valence_top_at": "near k = (0, 0.58, 0)", "conduction_bottom_at": "Γ", "least_direct_gap_eV": 6.67, "least_direct_gap_at": "Γ", "band_gap_with_spin_orbit_eV": 6.53}, "ground_state": {"method": "r²SCAN", "program": "dft", "energy_above_hull_meV_per_atom": 13, "band_gap_eV": 5.38, "magnetic_order": "none"}, "notes_on_the_results": {"notes": ["The gap with spin–orbit coupling is HSE06's, plus the 0.01 eV that the coupling adds to the gap in r²SCAN on this structure."], "on_the_method": {"known_error": "In our tests on 19 crystals other than halides to which it gave over 6 eV, HSE06 missed the measured gap, mostly an edge of absorption, by 0.65 eV on average, and was usually too narrow."}}, "run_times": {"this_property": ["HSE06 single point with band energies (20 atoms, 30 k-points, bands at 5 k-points): 22 s on 16 vCPUs (AMD EPYC).", "r²SCAN+SOC single point with band energies (20 atoms, 48 k-points, with a search for the band edges over many further k-points): 20 s on 16 vCPUs (AMD EPYC).", "Together these used 11 vCPU-minutes.", "Of these, the runs added for a study of the band edges with spin–orbit coupling (methods run: r²SCAN+SOC) used 5.3 vCPU-minutes.", "A calculation may also rest on runs that weren't added for it."]}}